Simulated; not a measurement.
{"formula": "KSrPO4", "space_group": "Pnma", "property": "relaxed structure and formation energy", "method": {"name": "r²SCAN", "program": "dft", "known_error": "On oxides and halides in our tests, it missed measured formation enthalpies by 0.07 eV per atom and volumes by 1% on average. Its competing phases and elements may have used any of our builds. Put on one zero, their energies agreed within 0.13 meV per atom in nine of ten, but about one magnetic run in fifty ended in another state."}, "notes": ["The hull is built from a list of measured and predicted phases of these elements, in the same method. Most of those were relaxed by a learned potential and then loosely by DFT, which in a few left the potential's cell as it was.", "A label such as O1 counts that element's sites, in the structure's order.", "The formation energy is relative to bcc K, fcc Sr (ferromagnetic in r²SCAN, unlike the real metal; the moments lower that metal by about 8 meV per Sr atom), black P (measured enthalpies usually start from red P or else from white P, which lies higher) and O₂ molecules.", "Our list of phases has no other structure of this formula, so none was compared.", "The gap in r²SCAN is typically 20 to 30% too narrow, by our tests."], "caution": "Some of these results are doubtful; see the notes after them.", "structure": {"cell": {"a": 7.347, "b": 5.549, "c": 9.631}, "sites": [["K", "4c", 0.1571, 0.25, 0.085], ["Sr", "4c", 0.4964, 0.25, 0.8035], ["P", "4c", 0.2279, 0.25, 0.4173], ["O", "4c", 0.0184, 0.25, 0.4237], ["O", "4c", 0.3059, 0.25, 0.5671], ["O", "8d", 0.207, 0.5215, 0.8402]], "relaxed_in": "r²SCAN", "before_relaxation": {"source": "a measured one from the Crystallography Open Database", "space_group": "Pnma", "cell": {"a": 7.352, "b": 5.561, "c": 9.642}, "sites": [["K", "4c", 0.1594, 0.25, 0.0848], ["Sr", "4c", 0.4961, 0.25, 0.8019], ["P", "4c", 0.228, 0.25, 0.4172], ["O", "4c", 0.0202, 0.25, 0.424], ["O", "4c", 0.3066, 0.25, 0.5676], ["O", "8d", 0.2065, 0.5234, 0.841]]}}, "values": {"formation_energy_eV_per_atom": -2.909, "energy_above_hull_meV_per_atom": 0, "cohesive_energy_eV_per_atom": 5.39, "band_gap_eV": 6.09, "gap_is_direct": true, "least_direct_gap_eV": 6.09, "density_g_per_cm3": 3.75, "volume_Å3_per_atom": 14.02, "magnetic_order": "none", "dimensions_of_bonding": 3, "is_polar": false, "nearest_neighbours_Å": {"P–O": 1.54, "Sr–O": 2.57, "K–O": 2.66}, "neighbours": {"K": "10 O at 2.66 to 3.05 Å [1 more O at 3.42 Å]", "Sr": "9 O (7 at 2.57 to 2.67 and 2 at 3.01 Å)", "P": "4 O (1 at 1.54 and 3 at 1.55 Å)", "O1": "1 P at 1.54 Å, 3 Sr (1 at 2.63 and 2 at 3.01 Å) and 1 K at 2.66 Å", "O2": "1 P at 1.55 Å, 2 Sr at 2.59 and 2.67 Å and 3 K (2 at 2.79 and 1 at 2.97 Å)", "O3": "1 P at 1.55 Å, 2 Sr at 2.57 and 2.63 Å and 3 K (1 at 2.82, 1 at 2.94 and 1 at 3.05 Å)"}, "shortest_distances_of_other_pairs_Å": {"K–P": 3.15, "Sr–P": 3.18, "K–Sr": 3.66, "Sr–Sr": 3.82, "K–K": 3.96}, "lowest_mixture_of_other_formulas": [{"formula": "Sr3(PO4)2", "space_group": "R-3m", "share_of_atoms": 0.619, "formation_energy_eV_per_atom": -3.162, "structure_is_from": "the Materials Project"}, {"formula": "K3PO4", "space_group": "Pnma", "share_of_atoms": 0.381, "formation_energy_eV_per_atom": -2.393, "structure_is_from": "the Materials Project"}], "energy_above_that_mixture_meV_per_atom": -40}, "measured": ["Measured at 293 K: a = 7.352 Å, b = 5.561 Å and c = 9.642 Å (European Journal of Solid State and Inorganic Chemistry 34, 563, 1997; COD 4030883). The relaxed volume is 0.4% smaller. In the measured cell, the relaxed fractional coordinates put every atom within 0.02 Å of its measured place.", "The measured bulk modulus is 60 GPa, fitted with a pressure derivative of 7.2, by x-ray diffraction under pressure, on a powder (Errandonea et al., Crystal Growth & Design, 2023).", "Measured: volume 14.08 Å³/atom (293 K, diffraction)."], "notes_on_the_results": {"notes": ["A learned potential took the relaxation's first steps, and DFT finished it. Its relaxation looked for no distortion of lower symmetry, except any that an order of spins or orbitals brings. A separate calculation of its harmonic phonons, in the same method, gave an imaginary mode. That may mean that the crystal would distort at 0 K. These values are for the structure as given.", "Through its 9 O, Sr shares faces with 2 Sr, edges with 2 Sr and 3 P, and corners with 2 Sr and 3 P. Through its 4 O, P shares edges with 3 Sr, and corners with 3 Sr. That count leaves out K.", "The relaxed crystal is itself among the listed phases, one from the Materials Project, and the Materials Project or the COD lists a sample in its space group.", "No moments survive from a start with parallel spins.", "The band gap is direct, at Γ."]}, "run_times": {"relaxation_and_ground_state": ["r²SCAN single point (28 atoms, 24 k-points, spin-polarised): 26 s on 4 vCPUs (AMD EPYC).", "r²SCAN single point (28 atoms, 96 k-points): 10 s on 16 vCPUs (AMD EPYC).", "r²SCAN relaxation (28 atoms, 24 k-points, 5 steps): 11 s on 16 vCPUs (AMD EPYC).", "r²SCAN single point with band energies (28 atoms, 24 k-points, bands at 57 k-points): 14 s on 16 vCPUs (AMD EPYC).", "r²SCAN single point with band energies (28 atoms, 24 k-points, bands at 14 k-points): 16 s on 4 vCPUs (AMD EPYC).", "Together these used 12 vCPU-minutes."]}}